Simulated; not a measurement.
{"formula": "C14H14IN3", "space_group": "P-1", "property": "band gap", "method": {"name": "HSE06, without phonons or spin–orbit coupling, but for the values that name the coupling", "program": "dft", "known_error": ""}, "notes": ["HSE06's band edges were sought on its k-mesh, at points where the ground state's bands lie at or near their edges, and where its own levels pointed to a narrower gap. So a place that symmetry doesn't fix is usually taken from those bands, and is only rough.", "The change that spin–orbit coupling makes to the gap is from HSE06 made self-consistent with it.", "Coordinates of k are in the reciprocal axes of the conventional cell."], "values": {"band_gap_eV": 2.44, "gap_type": "indirect", "valence_top_at": "near k = (−0.02, 0.32, 0.06)", "conduction_bottom_at": "zone-boundary point k = (0.5, 0.5, 0.5)", "least_direct_gap_eV": 2.47, "least_direct_gap_at": "zone-boundary point k = (0, 0.5, 0)", "band_gap_with_spin_orbit_eV": 2.19, "least_direct_gap_with_spin_orbit_eV": 2.22}, "structure": {"cell": {"a": 7.519, "b": 9.856, "c": 9.978, "alpha": 65.11, "beta": 73.58, "gamma": 76.7}, "sites": [["C", "2i", 0.0181, 0.4001, 0.2646], ["C", "2i", 0.1365, 0.6999, 0.0044], ["C", "2i", 0.2069, 0.5525, 0.0172], ["C", "2i", 0.2124, 0.8128, 0.8732], ["C", "2i", 0.2335, 0.0781, 0.3185], ["C", "2i", 0.2427, 0.9236, 0.3874], ["C", "2i", 0.2601, 0.1468, 0.1609], ["C", "2i", 0.2669, 0.3077, 0.0775], ["C", "2i", 0.2896, 0.0543, 0.0798], ["C", "2i", 0.2972, 0.9007, 0.155], ["C", "2i", 0.288, 0.6726, 0.3813], ["C", "2i", 0.3446, 0.5167, 0.9028], ["C", "2i", 0.3541, 0.7797, 0.7604], ["C", "2i", 0.422, 0.6326, 0.7729], ["H", "2i", -0.0596, 0.3094, 0.2875], ["H", "2i", 0.0286, 0.7255, 0.0924], ["H", "2i", 0.0789, 0.3761, 0.361], ["H", "2i", 0.0777, 0.4954, 0.7537], ["H", "2i", 0.1639, 0.9305, 0.8556], ["H", "2i", 0.1543, 0.6386, 0.3925], ["H", "2i", 0.2165, 0.1409, 0.3892], ["H", "2i", 0.2306, 0.8648, 0.5081], ["H", "2i", 0.3199, 0.6381, 0.4916], ["H", "2i", 0.3064, 0.1032, 0.9577], ["H", "2i", 0.3261, 0.8231, 0.0983], ["H", "2i", 0.4111, 0.8728, 0.6616], ["H", "2i", 0.4009, 0.6252, 0.3114], ["H", "2i", 0.4697, 0.3897, 0.3164], ["N", "2i", 0.1621, 0.417, 0.1285], ["N", "2i", 0.2752, 0.8373, 0.3065], ["N", "2i", 0.377, 0.3634, 0.9425], ["I", "2i", 0.2437, 0.2335, 0.6306]], "relaxed_in": "r²SCAN+rVV10", "starting_structure": "a measured one from the Crystallography Open Database"}, "ground_state": {"method": "r²SCAN+rVV10", "program": "dft", "energy_above_hull_meV_per_atom": 179, "band_gap_eV": 1.79, "band_gap_with_spin_orbit_eV": 1.57, "magnetic_order": "none"}, "run_times": {"this_property": ["HSE06 single point with band energies (64 atoms, 12 k-points, bands at 5 k-points): 32 s on 32 vCPUs (Intel Xeon).", "HSE06 single point with band energies (64 atoms, 8 k-points, bands at 3 k-points): 63 s on 16 vCPUs (Intel Xeon).", "HSE06+SOC single point with band energies (64 atoms, 8 k-points, bands at 3 k-points): 3.2 min on 32 vCPUs (Intel Xeon).", "Together these used 2.3 vCPU-hours."]}}